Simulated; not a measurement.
{"film": "amorphous In–Ga–Zn oxide (In:Ga:Zn = 3:1:2)", "defect": "one added H", "method": "Plane-wave PAW DFT in VASP 6.6.1, with the potentials In_d, Ga_d_GW, Zn, O and H, at 450 eV, in a periodic amorphous cell of about 72 metal atoms, made self-consistent at the one k-point (¼, ¼, ¼). Each run begins with a rough one in PBEsol, which in a charged cell gives a BRMIX warning, as it starts from neutral atoms. Every run is a single point at a structure that r²SCAN relaxed in our DFT code, in a cell that a learned potential had quenched. A defect's structure is a minimum from a search about one site. It needn't be the lowest there, nor its charge the stable one. The cell has one defect for about 100 O, and a uniform background cancels any charge. Its O are matched to the perfect film's by the least movement, which also names any vacant site, and a distance from the defect is from the nearest of that site and its H. r²SCAN and LAK are meta-GGAs, and HSE06 is a screened hybrid. A shift is a core electron's binding energy, as XPS sees it, less its element's mean in the perfect cell. An initial-state shift has no hole, and is that of the depth of r²SCAN's 1s level, for the metals too. A shift with the hole comes from the cost in total energy of taking an electron from one atom's O 1s, In 3d, Ga 2p or Zn 2p shell and out of the cell, while the valence electrons relax, without spin, and the atoms and the other core electrons are held. That cost less the 1s level's depth is set against its mean over eight O, or two atoms of that metal, drawn at random from the perfect cell, and the difference is added to the initial-state shift. A defect's cell is aligned with the perfect one on the levels of the half of the atoms that lie furthest from the defect. The atoms described are any hydroxyl's O, the nearest metal to any H on metal and, where electrons are trapped, the nearby metal or pair of metals whose spheres gain most s electrons in r²SCAN. Beside an H, those must also match the metals that hold the electrons in our DFT code. If that leaves no O or no metal, the most changed one is added, which is that within 4 Å whose 1s level the defect moves most, up or down. In, Ga and Zn count as bonded to O within 2.65, 2.35 and 2.5 Å, and to H within 2.45, 2.2 and 2.25, and H to O within 1.3.", "film's_making": "The film is modelled by 7 cubic, periodic and stoichiometric cells of 168 atoms, with no surface and no hydrogen of their own. A learned potential cooled each from a melt, at 10 K/ps from 1,900 to 700 K, at no pressure. 1 more of this film's cells was dropped for beginning to crystallise. r²SCAN relaxed the cells to zero pressure, though a cube keeps a shear stress of about 1 GPa, and aged them: it put a vacancy (neutral, and +2) or a proton at each O, or a hydride beside each metal atom, relaxed, undid that and relaxed again, and kept any form that was over 0.04 eV lower with no O–O or metal–metal bond. A wider search can still find lower ones. A sputtered or ALD film isn't made so, and its structure may differ.", "known_errors": "An initial-state shift can have the wrong sign beside a defect: in our first 450 or so defects, r²SCAN's hole added 0.4 to 1.0 eV at a hydroxyl, and took 0.3 to 1.0 eV from a metal with trapped electrons, 0.2 ± 0.1 from a hydride's metal and 0.1 ± 0.2 from an O beside a vacancy. Beside a charged defect that was alone, with no free carriers, the shifts would be roughly 0.2 eV higher for each positive charge and lower for each negative one, which can be 100% of them, and that isn't added. The few drawn atoms leave the zero of the shifts with a hole unsure by about 0.04 eV, or 8% of a shift of 0.5 eV. In five defects' cells, a cutoff of 600 eV or four k-points moved r²SCAN's shifts by at most 0.01 eV, or 2% of their mean size. Between gases, such shifts were within about 5% of those of PySCF with all electrons, though each metal had only two or three gases. No larger cell was tried, and no second code has repeated a film.", "lab_check": "Against hydroxyls' measured O 1s shifts in eight crystalline hydroxides and oxyhydroxides, r²SCAN's were 14% (0.16 eV) off on average, mostly too small, which passes our bar of 25%. LAK's and HSE06's were 12% off. In amorphous InGaZnO₄, ZnGa₂O₄ and ZnAl₂O₄, seven separations of O 1s from a metal's line, less the same in that metal's own oxide, were 92% (0.23 eV) off in r²SCAN, which misses that bar, though the sources themselves scatter by 0.1 to 0.3 eV. The shifts of metal–metal bonds in GaSe and InSe had the right sign and were 33% too small, but are too few for a test. No shift at a vacancy or a hydride was checked.", "series": "XPS shifts: added H atoms in amorphous In–Ga–Zn oxide (In:Ga:Zn = 3:1:2)", "cell": {"name": "cell 6, site 148", "atoms_with_no_defect": "In36 Ga12 Zn24 O96", "side_Å": 12.86, "film's_density_g/cm³": 6.19}, "charge": "−1", "hydrogen_is": "a hydroxyl", "atoms_within_4_Å_of_the_defect_or_described_below,_by_their_numbers_in_this_cell,_xyz_in_Å": "H 168: 0.00 0.00 0.00; O 101: -0.62 0.66 -0.35; O 139: 1.07 -1.25 0.84; Ga 43: -1.42 0.13 -1.98; Ga 40: 2.38 0.29 0.53; O 141: 1.38 1.73 1.36; In 14: -0.71 -2.51 0.14; In 11: -0.65 2.31 1.22; O 154: -1.36 -1.82 -1.76; O 133: 2.52 0.54 -1.37; Zn 58: -2.42 -0.22 2.01; O 148: -0.83 -0.01 3.10; O 82: -2.69 -1.62 0.75; O 83: -2.60 1.70 1.58; In 10: 0.59 -1.49 3.10; O 74: -0.27 -0.20 -3.49; Zn 61: 1.53 0.46 -3.25; O 124: -1.73 1.88 -2.68; O 98: -0.40 3.66 -0.46; O 111: 0.74 -3.49 -1.32; O 91: -3.30 -0.03 -1.90; O 135: -0.38 -3.23 2.09; O 163: 1.17 2.47 -2.82; Ga 36: -0.46 3.17 -2.30; In 17: 2.89 -2.49 1.05; In 23: 0.22 -2.39 -3.15", "about_this_form": ["A wider search in r²SCAN has since found a lower form at this site and charge.", "In r²SCAN this form's highest filled level lies over the conduction edge or within 0.3 eV of it, so in a larger cell the band may take its electrons.", "Its H is bonded as at charge +1, and metals nearby trap the two further electrons. Except in Ga-rich films with no In, such forms nearly always lie over their site's form at +1 in HSE06, even with the Fermi level at the conduction edge."], "atoms": [{"line": "O 1s of atom 101", "is": "a hydroxyl's O", "neighbours_(and_how_many_O_each_metal_has)": "Ga at 1.89 Å (5 O), In at 2.27 Å (5 O); H at 0.973 Å", "from_the_defect_Å": 0.97, "in_the_perfect_film": "Ga at 1.84 Å (4 O), Ga at 1.87 Å (5 O), In at 2.34 Å (5 O)", "moved_from_there_Å": 0.14, "initial-state_shift_in_r²SCAN_eV": 0.64, "of_which_the_change_from_the_perfect_film_eV": 0.48, "shift_with_the_hole_eV": {"r²SCAN": 1.46, "LAK": 1.62, "HSE06": 1.44}}, {"line": "Ga 2p of atom 40", "is": "a metal with a share of the trapped electrons", "neighbours": "O at 1.92, 1.94 and 2.05 Å; nearest metal In at 2.87 Å", "from_the_defect_Å": 2.45, "in_the_perfect_film": "O at 1.84, 1.84, 1.85 and 1.87 Å; nearest metal In at 3.05 Å", "moved_from_there_Å": 1.19, "s_electrons_gained_in_r²SCAN": 0.19, "initial-state_shift_in_r²SCAN_eV": 0.44, "of_which_the_change_from_the_perfect_film_eV": 0.03, "shift_with_the_hole_eV": {"r²SCAN": -0.55, "LAK": -0.62, "HSE06": -0.67}}], "other_atoms_within_4_Å": {"columns": "the atom (and its neighbours), its distance from the defect in Å, its initial-state shift in r²SCAN, and the change in that from the perfect film, in eV", "rows": ["O 139 (In3Ga) 1.85 0.46 -0.34", "Ga 43 (5 O) 2.44 -0.15 0.07", "O 141 (InGa2) 2.60 0.58 -0.16", "In 14 (6 O) 2.61 -0.07 -0.14", "In 11 (5 O) 2.69 0.34 -0.07", "O 154 (In3Ga) 2.87 0.18 0.01", "O 133 (InGaZn2) 2.91 0.41 -0.25", "Zn 58 (4 O) 3.16 -0.34 0.04", "O 148 (InZn2) 3.20 -0.13 0.01", "O 82 (InGaZn) 3.23 -0.25 -0.02", "O 83 (InGaZn2) 3.49 0.07 -0.07", "In 10 (6 O) 3.50 -0.12 -0.03", "O 74 (InGaZn2) 3.51 0.03 0.04", "Zn 61 (5 O) 3.62 -0.01 -0.12", "O 124 (InGa2Zn) 3.70 0.02 -0.01", "O 98 (InGaZn2) 3.71 0.70 -0.04", "O 111 (In3Zn) 3.80 -0.29 -0.06", "O 91 (In2Ga) 3.81 -0.27 0.01", "O 135 (In3Zn) 3.87 -0.26 -0.10", "O 163 (InGaZn2) 3.93 -0.02 -0.13", "Ga 36 (4 O) 3.94 -0.06 -0.05", "In 17 (5 O) 3.95 0.07 0.01", "In 23 (6 O) 3.96 0.12 0.00"]}, "initial-state_shifts_in_r²SCAN_of_the_cell's_95_O_other_than_a_hydroxyl's": {"mean_change_from_the_perfect_film_of_the_14_within_4_Å_eV": -0.08, "greatest_eV": {"here": 1.0, "at_the_same_sites_in_the_perfect_film": 1.0}, "number_over_+0.8_eV": {"here": 2, "at_the_same_sites_in_the_perfect_film": 3}}, "rough_addition_to_the_shifts_beside_the_defect_if_it_were_alone,_with_no_background_or_free_carriers,_as_a_point_charge_in_the_film's_calculated_static_permittivity_eV": -0.19, "mean_seconds_for_one_hole_on_16_vCPUs,_with_the_last_two_starting_from_r²SCAN's_orbitals": {"the start in PBEsol": 308, "r²SCAN": 508, "LAK": 712, "HSE06": 3719}, "run_times": ["r²SCAN ground state, with core levels and field gradients, in VASP, 2 runs (168 to 169 atoms): 638 to 914 s each on 16 vCPUs (AMD EPYC, Intel Xeon).", "single points with a core hole in r²SCAN, then LAK, then HSE06, in VASP, 2 runs (169 atoms): 5,173 to 5,326 s each on 16 vCPUs (AMD EPYC).", "LAK ground state, with core levels and field gradients, in VASP (169 atoms): 746 s on 16 vCPUs (AMD EPYC).", "HSE06 ground state, with core levels and field gradients, in VASP (169 atoms): 2,366 s on 16 vCPUs (AMD EPYC)."]}